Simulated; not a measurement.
{"formula": "Y3Fe2Ni4", "space_group": "C2/m", "property": "altermagnetism and spin splitting", "method": {"name": "r²SCAN", "program": "dft", "known_error": "Its classing of a given order agreed with a second analysis for all 137 antiferromagnets in our tests, so it is as sure as the calculated order and structure."}, "notes": ["In the calculated order, spins are parallel out to 4.11 Å, and opposed in all of the Fe–Fe pairs at 5.25 Å and in 4/5 at 5.29 Å. The real crystal's pattern can be another.", "The remaining notes are on the crystal's structure and ground state.", "r²SCAN puts the magnetic metals Cr, Fe and Co too low in energy beside many of their compounds, so one that has been made can seem unstable, most of all where that element is among its competing phases.", "r²SCAN can give a metal moments that are too large, or that the real one lacks, and can choose the wrong order."], "values": {"is_altermagnet": false, "largest_spin_moment_within_a_sphere_μB": 2.85}, "structure": {"cell": {"a": 9.804, "b": 3.993, "c": 8.09, "beta": 98.78}, "sites": [["Y", "2a", 0, 0, 0], ["Y", "4i", 0.3748, 0, 0.6223], ["Fe", "4i", 0.3259, 0, 0.2164], ["Ni", "4i", 0.0891, 0, 0.6411], ["Ni", "4i", 0.2637, 0, 0.9165]], "relaxed_in": "r²SCAN", "starting_structure": "a calculated one from the Alexandria database"}, "ground_state": {"method": "r²SCAN", "program": "dft", "energy_above_hull_meV_per_atom": 42, "magnetic_order": "antiferromagnetic"}, "notes_on_the_results": {"notes": ["It isn't an altermagnet, since a translation takes one spin's atoms to the other's, which makes the two spins' bands the same at every k-point. None of the orders that were searched is one."]}}